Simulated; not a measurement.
{"formula": "BaAg2GeSeS3", "space_group": "P1", "property": "lattice thermal conductivity", "of": {"temperature_K": 300}, "method": {"name": "the phonons' Boltzmann equation with three-phonon, four-phonon and isotope scattering, and wave-like tunnelling between branches, on forces from r²SCAN+rVV10", "program": "The DFT code, phono3py 4.13 and FourPhonon 1.3, with our own scripts for the force constants", "known_error": "In our tests near 300 K, some in PBEsol, crystals that were too anharmonic for this method or had imaginary modes came out at 0.3 to 4 times the measured value."}, "notes": ["Se and S are ordered here on sites with like surroundings, over which a real sample may mix them at random. The conductivity is the ordered model's. Scattering by disorder is left out, so the disordered alloy's may be several times lower, above all where it mixes unlike masses.", "An element's sites are numbered in the order in which the structure lists them.", "Wavevectors q are in the reciprocal axes of the conventional cell.", "The remaining notes are on the crystal's structure and ground state.", "r²SCAN+rVV10 puts Cu's and Ag's filled d levels too high, so such a compound's gap is typically 0.6 to 1.1 eV too narrow, and can close."], "caution": "Some of these results are doubtful; see the notes after them.", "values": {"conductivity_W_per_m_K": null}, "structure": {"cell": {"a": 6.277, "b": 6.322, "c": 6.339, "alpha": 112.53, "beta": 114.52, "gamma": 100.87}, "sites": [["Ag", "1a", 0, 0, 0], ["Ag", "1a", 0.4023, 0.3737, 0.0019], ["Ba", "1a", 0.2057, 0.6828, 0.5144], ["Ge", "1a", 0.6871, 0.1674, 0.4903], ["Se", "1a", 0.0421, 0.5291, 0.8887], ["S", "1a", 0.3405, 0.1977, 0.4896], ["S", "1a", 0.669, 0.1493, 0.1257], ["S", "1a", 0.7282, 0.8301, 0.5014]], "relaxed_in": "r²SCAN+rVV10", "starting_structure": "a calculated one from the Open Quantum Materials Database"}, "ground_state": {"method": "r²SCAN+rVV10", "program": "dft", "energy_above_hull_meV_per_atom": 2, "magnetic_order": "none"}, "notes_on_the_results": {"notes": ["The conductivity isn't settled, since at 300 K the calculated widths of its phonons are on average 10.0% of their frequencies, and we trust this perturbation theory only up to 8%. Without four-phonon scattering, whose calculated rates are unsure once they are so high, the mean width would be 4.0%. The fitted force constants give no imaginary phonon.", "The solution itself came to 0.58 W/(m K), as a mean over directions. That and the figures below may be far off, and count as no values. In our tests, crystals that were too anharmonic mostly came out at 0.4 to 0.9 times their measured conductivities, but CuI at 4 times. The force constants were fitted to the forces in 296 randomly displaced supercells, with Born charges found by perturbation theory with r²SCAN.", "By direction, the solution came to 0.55 W/(m K) along a, 0.57 along b and 0.62 along c, and its principal values are 0.46, 0.50 and 0.79. The lowest lies 20° from the normal to a and c.", "The heat capacity is 1.61 MJ/(m³ K). In displacements as large as classical thermal motion's, the cubic forces are 21% of the harmonic ones. The strongest bonds set that figure, which says little of a loosely held atom. Over all the modes, most of which carry little heat, the phonons' widths are on average 10.0% of their frequencies, and would be 4.0% without four-phonon scattering. Four-phonon collisions make 26% of the scattering of those that carry the heat.", "Half of the heat is carried by phonons below 26 cm⁻¹, and nine tenths below 124, in a spectrum that reaches 405 and whose widest gap runs from 281 to 364. Half is carried by free paths of over 10 nm, in modes that hold 0.60% of the heat capacity. Half is carried by phonons that are faster than 1.6 km/s, and half by those that live longer than 6.1 ps. These medians follow whichever modes still carry the heat, so more scattering can raise them.", "By frequency, in steps of 20 cm⁻¹ from zero, the shares of the heat are 30, 35, 5, 11, 5, 3, 3, 1 and 1%, with 5% above 180. By branch, counted from the lowest at each wavevector, the first 6 carry 21, 26, 18, 0, 2 and 4%, and the other 18 together 28%.", "These are the 8 modes with the largest shares of the heat on this mesh of 1,331 wavevectors, each with its number of equivalent wavevectors, its frequency, speed and lifetime, and their joint share: branch 3 at q = (0, 1/11, −1/11), ×2, 23 cm⁻¹, 4.0 km/s, 19 ps, 4.2%; branch 3 at q = (1/11, 0, 0), ×2, 22 cm⁻¹, 3.9 km/s, 16 ps, 3.3%; branch 3 at q = (1/11, −1/11, 0), ×2, 26 cm⁻¹, 4.0 km/s, 12 ps, 2.5%; branch 1 at q = (1/11, 0, 0), ×2, 11 cm⁻¹, 1.9 km/s, 43 ps, 2.1%; branch 2 at q = (0, 0, 1/11), ×2, 12 cm⁻¹, 1.9 km/s, 33 ps, 1.6%; branch 2 at q = (0, 1/11, 0), ×2, 11 cm⁻¹, 2.0 km/s, 29 ps, 1.6%; branch 2 at q = (1/11, 0, −1/11), ×2, 12 cm⁻¹, 2.0 km/s, 29 ps, 1.6%; branch 1 at q = (0, 1/11, −1/11), ×2, 11 cm⁻¹, 1.8 km/s, 34 ps, 1.5%. The modes nearest Γ also stand for the longer waves that the mesh misses, so their shares, and those of the lowest frequencies, depend on the mesh. The four-phonon rates are sampled at random, so the lifetime and share of a mode that is scattered mostly that way can be far off.", "It would be 39% higher without four-phonon scattering, 1% higher with one isotope of each element, and the same by relaxation times. Tunnelling between modes gives 27% of it, or 0.16 W/(m K), which is left out of the shares of the heat above. Our own correction for the longest sound waves, which phono3py's mesh samples poorly, gives 11% of the conductivity. In grains of 100 nm, whose walls scatter every phonon, it is 0.51 W/(m K), or 88% as much. That includes 0.16 W/(m K) of tunnelling, which was calculated again with the walls' scattering added to the modes' widths. Of the heat in those grains, tunnelling aside, half is carried below 31 cm⁻¹ and nine tenths below 134, and the lowest three branches carry 58%. With tunnelling, the conductivity within such a grain is 0.48 W/(m K) along a, 0.49 along b and 0.55 along c. Tunnelling isn't calculated again for the mean values without four-phonon scattering and with one isotope of each element, but is held at 0.16 W/(m K).", "By the fitted force constants, the lowest optical mode at Γ is 43 cm⁻¹, with 48% of its kinetic energy on Ag (36% on Ag2 and 12% on Ag1), 34% on Ba and 12% on Se; and the lowest mode of the waves that double the cell, at q = (1/2, 1/2, 0), is 33 cm⁻¹, with 73% of its kinetic energy on Ag (48% on Ag2 and 25% on Ag1) and 12% on Se. Under 40 cm⁻¹ the fit can be off by tens of cm⁻¹, and can hide a weak instability. A mode can be low because its atoms are heavy, so these shares needn't show which atom is held most loosely.", "At 300 K its phonons are strongly damped. Heat then also shifts their frequencies, which is left out, and can change the value by a third or more.", "A separate calculation of its harmonic spectrum, by frozen waves, found no imaginary mode at its own wavevectors."]}, "run_times": {"this_property": ["Drawing of randomly displaced supercells: 1 s on 4 vCPUs (Intel Xeon).", "r²SCAN+rVV10 single point, 214 runs: from 5 s (40 atoms, 6 k-points) to 21 s (40 atoms, 16 k-points) on 16 vCPUs, summing to 38 min.", "r²SCAN+rVV10 single point, 86 runs (24 atoms): from 14 s (9 k-points) to 23 s (12 k-points) on 4 vCPUs (AMD EPYC), summing to 26 min.", "r²SCAN DFPT permittivity and Born charges with their ground state (8 atoms, 5×5×5 k-mesh, further k-points of its own for the field's response): 56 s on 16 vCPUs (AMD EPYC).", "phono3py and FourPhonon, phonon Boltzmann transport with three-phonon scattering and randomly sampled four-phonon processes, after a fit of force constants to given forces (8 atoms, 1,331 three-phonon q-points): 12 min on 16 vCPUs (Intel Xeon).", "Together these used 15 vCPU-hours."]}}